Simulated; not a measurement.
{"formula": "Pd4Sn3Si", "space_group": "Pm", "property": "relaxed structure and formation energy", "method": {"name": "r²SCAN", "program": "dft", "known_error": "On alloys and other crystals with few anions or none in our tests, it missed measured formation enthalpies by 0.05 eV per atom and volumes by 1.5% on average. Its competing phases and elements may have used any of our builds. Put on one zero, their energies agreed within 0.13 meV per atom in nine of ten, but about one magnetic run in fifty ended in another state."}, "notes": ["A learned potential took the relaxation's first steps, and DFT finished it. No distortion of lower symmetry was looked for, except any that an order of spins or orbitals brings, so the crystal may be unstable against one.", "The values with spin–orbit coupling rest on a further run, with no atom moved. All the others leave it out.", "The hull is built from a list of measured and predicted phases of these elements, in the same method. Most of those were relaxed by a learned potential and then loosely by DFT, which in a few left the potential's cell as it was.", "In our tests the cohesive energies of 22 transition metals missed by 0.4 eV per atom on average, and a compound carries its elements' errors in proportion.", "The states at the Fermi level are averaged over about 0.1 eV.", "A label such as Pd1 counts that element's sites, in the structure's order.", "The formation energy is relative to fcc Pd (ferromagnetic in r²SCAN, unlike the real metal; the moments lower that metal by about 10 meV per Pd atom), grey Sn and diamond Si.", "Our list of phases has no other structure of this formula, so none was compared.", "r²SCAN puts grey tin, the reference for Sn, about 0.1 eV per atom too far below white tin, the metal (against the real difference in Mehl et al., arXiv:2010.07168). So a metal's formation energy can be about 0.1 eV too high for each Sn atom, as our fit to measured intermetallics also finds, with a wide scatter. That changes its energy above the hull only where elemental Sn is a competing phase."], "values": {"formation_energy_eV_per_atom": -0.473, "energy_above_hull_meV_per_atom": 35, "cohesive_energy_eV_per_atom": 4.33, "band_gap_eV": 0.0, "states_at_fermi_level_per_eV_per_atom": 0.26, "unenhanced_sommerfeld_coefficient_mJ_per_K2_per_mol_of_atoms": 0.61, "density_g_per_cm3": 9.15, "volume_Å3_per_atom": 18.37, "magnetic_order": "none", "formation_energy_with_spin_orbit_eV_per_atom": -0.468, "band_gap_with_spin_orbit_eV": 0.0, "states_at_fermi_level_with_spin_orbit_per_eV_per_atom": 0.26, "dimensions_of_bonding": 3, "is_polar": true, "nearest_neighbours_Å": {"Pd–Si": 2.42, "Pd–Sn": 2.65}, "neighbours": {"Pd1": "2 Si at 2.52 Å, 4 Sn (1 at 2.65, 1 at 2.70 and 2 at 2.80 Å) and 3 Pd (1 at 2.84 and 2 at 3.26 Å)", "Pd2": "2 Si at 2.59 Å, 4 Sn (1 at 2.67, 1 at 2.75 and 2 at 2.78 Å) and 3 Pd (1 at 2.84 and 2 at 2.93 Å)", "Pd3": "5 Sn (2 at 2.67, 1 at 2.70 and 2 at 2.72 Å), 1 Si at 2.68 Å and 3 Pd (1 at 3.02 and 2 at 3.26 Å)", "Pd4": "1 Si at 2.42 Å, 5 Sn (2 at 2.66, 2 at 2.76 and 1 at 3.02 Å) and 3 Pd (2 at 2.93 and 1 at 3.02 Å)", "Sn1": "6 Pd at 2.65 to 2.75 Å and 2 Sn at 3.21 Å", "Sn2": "6 Pd (3 at 2.67, 1 at 2.70 and 2 at 2.76 Å) and 2 Si at 3.19 Å", "Sn3": "6 Pd at 2.70 to 3.02 Å and 2 Sn at 3.21 Å", "Si": "6 Pd at 2.42 to 2.68 Å and 2 Sn at 3.19 Å"}, "shortest_distances_of_other_pairs_Å": {"Si–Si": 3.69}, "lowest_mixture_of_other_formulas": [{"formula": "Pd2Si", "space_group": "P-62m", "share_of_atoms": 0.375, "formation_energy_eV_per_atom": -0.683, "structure_is_from": "the Materials Project"}, {"formula": "PdSn2", "space_group": "Fm-3m", "share_of_atoms": 0.375, "formation_energy_eV_per_atom": -0.338, "structure_is_by_analogy": true}, {"formula": "PdSn", "space_group": "Pnma", "share_of_atoms": 0.25, "formation_energy_eV_per_atom": -0.503, "structure_is_from": "the Materials Project"}], "energy_above_that_mixture_meV_per_atom": 35}, "structure": {"cell": {"a": 6.157, "b": 3.695, "c": 6.461, "beta": 90.17}, "sites": [["Pd", "1a", 0, 0, 0], ["Pd", "1a", 0.4485, 0, 0.1043], ["Pd", "1b", -0.0026, 0.5, 0.5846], ["Pd", "1b", 0.4684, 0.5, 0.4554], ["Sn", "1a", 0.297, 0, 0.7031], ["Sn", "1a", 0.7865, 0, 0.3648], ["Sn", "1b", 0.6843, 0.5, 0.8756], ["Si", "1b", 0.1747, 0.5, 0.2062]], "relaxed_in": "r²SCAN", "before_relaxation": {"source": "a calculated one from the Open Quantum Materials Database", "space_group": "Pm", "cell": {"a": 6.154, "b": 3.827, "c": 6.388, "beta": 90.41}, "sites": [["Pd", "1a", 0, 0, 0], ["Pd", "1a", 0.4499, 0, 0.1113], ["Pd", "1b", 0.0003, 0.5, 0.5954], ["Pd", "1b", 0.4788, 0.5, 0.4581], ["Sn", "1a", 0.3021, 0, 0.6987], ["Sn", "1a", 0.7951, 0, 0.3764], ["Sn", "1b", 0.6822, 0.5, 0.8886], ["Si", "1b", 0.1785, 0.5, 0.2035]]}}, "notes_on_the_results": {"notes": ["The PdSn₂ in the mixture lies 7 meV per atom below a measured form, which is in space group I4_1/acd (COD 1536200).", "No lower state came from starting with parallel spins."]}, "run_times": {"relaxation_and_ground_state": ["The learned potential PET-MAD, first guess at the structure, which DFT may not use (8 atoms): 12 s on 4 vCPUs (Intel Xeon).", "r²SCAN single point, 4 runs (8 atoms): from 15 s (216 k-points, light settings) to 41 s (216 k-points, spin-polarised, light settings) on 4 vCPUs (AMD EPYC), summing to 98 s.", "r²SCAN single point (8 atoms, 560 k-points): 18 s on 16 vCPUs (AMD EPYC).", "r²SCAN relaxation (8 atoms, 240 k-points, 6 steps): 15 s on 16 vCPUs (AMD EPYC).", "r²SCAN single point with band energies (8 atoms, 288 k-points, bands at 404 k-points): 16 s on 16 vCPUs (AMD EPYC).", "r²SCAN single point with density of states (8 atoms, 128 k-points, 1,024-point k-mesh for the density of states): 10 s on 16 vCPUs (AMD EPYC).", "r²SCAN+SOC single point with density of states (8 atoms, 128 k-points, 1,024-point k-mesh for the density of states): 48 s on 16 vCPUs (AMD EPYC).", "Together these used 36 vCPU-minutes."]}}